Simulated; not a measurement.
{"formula": "Ce2Tc3Cu", "space_group": "C2/m", "property": "electric field gradients and quadrupole couplings", "method": {"name": "r²SCAN", "program": "dft", "known_error": "In our tests on 74 crystals, 83 quadrupole couplings of various elements lay typically 10% from the measured ones, and within 25% four times in five, though small ones can be far off."}, "notes": ["The gradients are for atoms at rest. Vzz is the tensor's principal value of largest size. A coupling is the size of eQVzz/h, for the isotope's tabulated quadrupole moment Q (Stone, IAEA, INDC(NDS)-0833, 2021). A site's number counts its element's sites in the structure's order.", "Spin–orbit coupling is left out, which can move the gradients at and beside Ce. In our tests it moved some heavy elements' by next to nothing, and Bi's in Bi₂Se₃ by over half.", "The remaining notes are on the crystal's structure and ground state.", "r²SCAN leaves the 4f electron of trivalent Ce at the Fermi level, which can make an insulator a metal. A partly filled 4f shell has several states in r²SCAN, and a calculation can end in one that is up to 0.1 eV per atom above the lowest."], "values": {"sites": {"Ce": {"Vzz_1e21_V_per_m2": null}, "Tc1": {"Vzz_1e21_V_per_m2": -5.68, "asymmetry": 0.06, "isotope": "99Tc", "quadrupole_coupling_size_MHz": 17.7, "highest_NQR_line_MHz": 2.95}, "Tc2": {"Vzz_1e21_V_per_m2": -9.51, "asymmetry": 0.2, "isotope": "99Tc", "quadrupole_coupling_size_MHz": 29.7, "highest_NQR_line_MHz": 4.93}, "Cu": {"Vzz_1e21_V_per_m2": -5.62, "asymmetry": 0.49, "Vzz_axis": "at 36° to its shortest bond (to Tc)", "isotope": "63Cu", "quadrupole_coupling_size_MHz": 29.9, "highest_NQR_line_MHz": 15.5}}}, "structure": {"cell": {"a": 8.593, "b": 5.53, "c": 5.459, "beta": 124.15}, "sites": [["Ce", "4i", 0.387, 0, 0.634], ["Tc", "2a", 0, 0, 0], ["Tc", "4e", 0.25, 0.25, 0], ["Cu", "2c", 0, 0, 0.5]], "relaxed_in": "r²SCAN", "starting_structure": "a calculated one from the Alexandria database"}, "ground_state": {"method": "r²SCAN", "program": "dft", "energy_above_hull_meV_per_atom": 0, "magnetic_order": "none"}, "notes_on_the_results": {"notes": ["In 10²¹ V/m², Vzz comes out as +9.86 (asymmetry 0.38) at Ce. That isn't given as a value, since the f shell may be partly filled, and this calculation can't be relied on for which of its orbitals are filled.", "By Löwdin's projections, Cu's d orbitals hold 9.62 electrons, and dxy + dx²−y² − (dxz + dyz)/2 − dz² is +0.03, with z along the axis of Vzz. These counts move charge from anions to cations, so they compare only between sites with like neighbours, and to about 0.03 electron. A positive imbalance makes Vzz more positive, but uneven p orbitals, which aren't counted, often outweigh it.", "At Tc1 and Tc2, a coarser mesh of k-points may change the gradient by up to a quarter, or by 0.04 × 10²¹ V/m² where it is small."]}, "run_times": {"this_property": ["r²SCAN single point with electric field gradients, 2 runs (6 atoms): 56 s (1,792 k-points) and 2.5 min (3,600 k-points) on 16 vCPUs (Intel Xeon).", "r²SCAN single point (6 atoms, 810 k-points): 2.5 min on 4 vCPUs (Intel Xeon).", "Together these used 64 vCPU-minutes."]}}